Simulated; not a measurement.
{"formula": "ZrPd2Zn", "space_group": "Pmmn", "property": "electric field gradients and quadrupole couplings", "method": {"name": "r²SCAN", "program": "our DFT code", "known_error": "In our tests on 74 crystals, 83 quadrupole couplings of various elements lay typically 10% from the measured ones, and within 25% four times in five, though small ones can be far off."}, "notes": ["The gradients are for atoms at rest. Vzz is the tensor's principal value of largest size. A coupling is the size of eQVzz/h, for the isotope's tabulated quadrupole moment Q (Stone, IAEA, INDC(NDS)-0833, 2021).", "The gradient at Pd is what is left of large parts that cancel. In our repeats of gradients over 0.3 × 10²¹ V/m² that passed our other checks, our DFT code's and VASP's sizes differed by over a quarter at 3 of 36 sites of Pd and 12 of 55 of Pt."], "caution": "Some of these results are doubtful; see the notes after them.", "structure": {"origin_choice": 2, "cell": {"a": 4.696, "b": 5.718, "c": 4.786}, "sites": [["Zr", "2a", 0.25, 0.25, 0.1674], ["Pd", "4e", 0.25, 0.5015, 0.6805], ["Zn", "2b", 0.25, 0.75, 0.2041]], "relaxed_in": "r²SCAN", "starting_structure": "a calculated one from the Open Quantum Materials Database"}, "values": {"sites": {"Zr": {"Vzz_1e21_V_per_m2": 2.16, "asymmetry": 0.76, "isotope": "91Zr", "quadrupole_coupling_size_MHz": 9.19, "highest_NQR_line_MHz": 2.53}, "Pd": {"Vzz_1e21_V_per_m2": -2.87, "asymmetry": 0.98, "isotope": "105Pd", "quadrupole_coupling_size_MHz": 45.8, "highest_NQR_line_MHz": 12.2}, "Zn": {"Vzz_1e21_V_per_m2": 2.41, "asymmetry": 0.04, "Vzz_axis": "along b (towards a neighbouring Zr)", "isotope": "67Zn", "quadrupole_coupling_size_MHz": 7.12, "highest_NQR_line_MHz": 2.14}}}, "ground_state": {"method": "r²SCAN", "program": "our DFT code", "energy_above_hull_meV_per_atom": 0, "magnetic_order": "none"}, "notes_on_the_results": {"notes": ["At Zr and Pd, a coarser mesh of k-points may change the gradient by up to a quarter, or by 0.04 × 10²¹ V/m² where it is small.", "Where the asymmetry is near 1, Vzz's sign and axis say little.", "The remaining notes are on the crystal's structure and ground state.", "Learned potentials relaxed some other structures of this formula and put them higher, and DFT didn't calculate them, so one may still be lower."]}, "run_times": {"this_property": ["Our DFT code, r²SCAN single point with electric field gradients, 2 runs (8 atoms): 13 s (1,440 k-points) and 23 s (2,880 k-points) on 16 vCPUs (AMD EPYC)."]}}